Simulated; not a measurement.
{"formula": "Zr2Cr3Si", "space_group": "Cmcm", "property": "electric field gradients and quadrupole couplings", "method": {"name": "r²SCAN", "program": "dft", "known_error": "In our tests on 74 crystals, none a known magnet or with a U, 83 quadrupole couplings lay typically 10% from the measured ones, but small ones can be far off, and in four salts with nearly degenerate d orbitals Fe's Mössbauer splittings were mostly 1.6 to 3 times too large."}, "notes": ["The gradients are for atoms at rest. Vzz is the tensor's principal value of largest size. A coupling is the size of eQVzz/h, for the isotope's tabulated quadrupole moment Q (Stone, IAEA, INDC(NDS)-0833, 2021). A site's number counts its element's sites in the structure's order.", "The gradients are those of the magnetic state, whose order, uneven filling of the orbitals or slight distortion can give a site a gradient or an asymmetry that the structure's symmetry forbids. Where it makes a site's atoms differ, the largest is given. An NQR line leaves out the hyperfine field of that order, which would split it.", "The remaining notes are on the crystal's structure and ground state.", "r²SCAN puts the magnetic metals Cr, Fe and Co too low in energy beside many of their compounds, so one that has been made can seem unstable, most of all where that element is among its competing phases.", "A non-collinear magnetic order, of which none was calculated, may be lower.", "r²SCAN can give a metal moments that are too large, or that the real one lacks, and can choose the wrong order.", "r²SCAN's large moments on Cr made several metals' volumes over 5% too large in our tests."], "caution": "Some of these results are doubtful; see the notes after them.", "structure": {"cell": {"a": 5.393, "b": 8.705, "c": 8.362}, "sites": [["Zr", "8f", 0, 0.3356, 0.0576], ["Cr", "4c", 0, 0.8272, 0.25], ["Cr", "8g", 0.2475, 0.587, 0.25], ["Si", "4a", 0, 0, 0]], "relaxed_in": "r²SCAN", "starting_structure": "a calculated one from the Alexandria database"}, "values": {"sites": {"Zr": {"Vzz_1e21_V_per_m2": -2.75, "asymmetry": 0.49, "isotope": "91Zr", "quadrupole_coupling_size_MHz": 11.7, "highest_NQR_line_MHz": 3.36}, "Cr1": {"Vzz_1e21_V_per_m2": 2.38, "asymmetry": 0.67, "Vzz_axis": "along c", "isotope": "53Cr", "quadrupole_coupling_size_MHz": 8.63, "highest_NQR_line_MHz": 4.63}, "Cr2": {"Vzz_1e21_V_per_m2": -2.79, "asymmetry": 0.14, "Vzz_axis": "towards a neighbouring Cr", "isotope": "53Cr", "quadrupole_coupling_size_MHz": 10.1, "highest_NQR_line_MHz": 5.08}, "Si": {"Vzz_1e21_V_per_m2": 2.26, "asymmetry": 0.74}}}, "ground_state": {"method": "r²SCAN", "program": "dft", "energy_above_hull_meV_per_atom": 208, "magnetic_order": "ferrimagnetic"}, "notes_on_the_results": {"notes": ["By Löwdin's projections, Cr1's d orbitals hold 5.07 electrons, and dxy + dx²−y² − (dxz + dyz)/2 − dz² is +0.10, with z along the axis of Vzz; Cr2's d orbitals hold 5.06 electrons, and dxy + dx²−y² − (dxz + dyz)/2 − dz² is −0.03, with z along the axis of Vzz. These counts move charge from anions to cations, so they compare only between sites with like neighbours, and to about 0.03 electron. A positive imbalance makes Vzz more positive, but uneven p orbitals, which aren't counted, often outweigh it.", "At Zr and Si, a coarser mesh of k-points may change the gradient by up to a quarter, or by 0.04 × 10²¹ V/m² where it is small.", "The remaining notes are on the crystal's structure and ground state.", "The crystal's relaxation began in space group P6_3/mmc with 12 atoms in the primitive cell, and didn't keep that symmetry."]}, "run_times": {"this_property": ["r²SCAN single point with electric field gradients, 2 runs (12 atoms, spin-polarised): 28 s (500 k-points) and 1.9 min (960 k-points) on 16 vCPUs.", "r²SCAN single point (12 atoms, 500 k-points, spin-polarised): 25 s on 16 vCPUs (AMD EPYC).", "Together these used 45 vCPU-minutes."]}}